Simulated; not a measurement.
{"formula": "SrGeV2O8", "space_group": "C2/c", "property": "relaxed structure and formation energy", "method": {"name": "r²SCAN", "program": "dft", "known_error": "On oxides and halides in our tests, it missed measured formation enthalpies by 0.07 eV per atom and volumes by 1% on average. Its competing phases and elements may have used any of our builds. Put on one zero, their energies agreed within 0.13 meV per atom in nine of ten, but about one magnetic run in fifty ended in another state."}, "notes": ["A learned potential took the relaxation's first steps, and DFT finished it. No distortion of lower symmetry was looked for, except any that an order of spins or orbitals brings, so the crystal may be unstable against one.", "The hull is built from a list of measured and predicted phases of these elements, in the same method. Most of those were relaxed by a learned potential and then loosely by DFT, which in a few left the potential's cell as it was.", "In our tests the cohesive energies of 22 transition metals missed by 0.4 eV per atom on average, and a compound carries its elements' errors in proportion.", "A label such as O1 counts that element's sites, in the structure's order.", "Our list of phases has no other structure of this formula, so none was compared.", "In our tests on thirteen oxides of pentavalent V, the gap in r²SCAN was from 13% narrower than the measured one to 30% wider, and more often wider."], "structure": {"cell": {"a": 16.304, "b": 5.492, "c": 8.427, "beta": 119.12}, "sites": [["Sr", "4e", 0, 0.669, 0.25], ["Ge", "4c", 0.25, 0.25, 0], ["V", "8f", 0.1469, 0.2305, 0.2655], ["O", "8f", 0.0405, 0.28, 0.0954], ["O", "8f", 0.1444, 0.0536, 0.8613], ["O", "8f", 0.1686, 0.4755, 0.414], ["O", "8f", 0.2274, 0.225, 0.1954]], "relaxed_in": "r²SCAN", "before_relaxation": {"source": "a guess, made by putting other elements into another crystal's structure, and relaxing or resizing it with learned potentials", "space_group": "C2/c", "cell": {"a": 16.378, "b": 5.498, "c": 8.514, "beta": 119.59}, "sites": [["Sr", "4e", 0, 0.6753, 0.25], ["Ge", "4c", 0.25, 0.25, 0], ["V", "8f", 0.1454, 0.2332, 0.2612], ["O", "8f", 0.0378, 0.2807, 0.0905], ["O", "8f", 0.1447, 0.0501, 0.8591], ["O", "8f", 0.1673, 0.4788, 0.4089], ["O", "8f", 0.226, 0.2295, 0.1912]]}}, "values": {"formation_energy_eV_per_atom": -2.579, "energy_above_hull_meV_per_atom": 0, "cohesive_energy_eV_per_atom": 5.72, "band_gap_eV": 3.54, "gap_is_direct": false, "least_direct_gap_eV": 3.74, "density_g_per_cm3": 3.93, "volume_Å3_per_atom": 13.73, "magnetic_order": "none", "dimensions_of_bonding": 3, "is_polar": false, "nearest_neighbours_Å": {"V–O": 1.65, "Ge–O": 1.86, "Sr–O": 2.57}, "neighbours": {"Sr": "8 O at 2.57 to 2.75 Å", "Ge": "6 O (2 at 1.86, 2 at 1.88 and 2 at 1.90 Å) [GeO₆ octahedron]", "V": "4 O at 1.65 to 1.77 Å [VO₄ tetrahedron, angles 105 to 113°]", "O1": "1 V at 1.65 Å and 2 Sr at 2.67 and 2.75 Å", "O2 and O3": "1 V at 1.75 to 1.77 Å, 1 Ge at 1.88 to 1.90 Å (V–O–Ge 125 to 138°) and 1 Sr at 2.57 to 2.63 Å", "O4": "1 V at 1.68 Å and 1 Ge at 1.86 Å (V–O–Ge 147°)"}, "shortest_distances_of_other_pairs_Å": {"Ge–V": 3.23, "Sr–V": 3.35, "Sr–Ge": 3.59, "V–V": 3.75}, "lowest_mixture_of_other_formulas": [{"formula": "SrV2O6", "space_group": "Pnma", "share_of_atoms": 0.75, "formation_energy_eV_per_atom": -2.821, "structure_is_from": "the Materials Project"}, {"formula": "GeO2", "space_group": "P4_2/mnm", "share_of_atoms": 0.25, "formation_energy_eV_per_atom": -1.818, "structure_is_from": "the Materials Project"}], "energy_above_that_mixture_meV_per_atom": -9}, "notes_on_the_results": {"notes": ["Through its 8 O, Sr shares edges with 2 Sr, 2 Ge and 2 V, and corners with 4 V. Through its 6 O, Ge shares edges with 2 Sr, and corners with 6 V. Through its 4 O, V shares an edge with 1 Sr, and corners with 2 Sr and 3 Ge.", "The formation energy is relative to fcc Sr (ferromagnetic in r²SCAN, unlike the real metal; the moments lower that metal by about 8 meV per Sr atom), diamond Ge, bcc V and O₂ molecules.", "The relaxed crystal is itself among the listed phases, one built by analogy with a form of SrGeP₂O₈.", "No moments survive from a start with parallel spins.", "The band gap is indirect, from the zone-boundary point k = (1, 0, 0) to a point near k = (0.92, 0.37, 0). The least direct gap lies at a point near k = (1, 0.1, −0.01). Here k is in the reciprocal axes of the conventional cell."]}, "run_times": {"relaxation_and_ground_state": ["The learned potential PET-OMat, first guess at the structure, which DFT may not use (24 atoms): 11 s on 4 vCPUs (Intel Xeon).", "r²SCAN single point, 2 runs (24 atoms): 9 s (120 k-points) and 10 s (36 k-points, spin-polarised) on 16 vCPUs (AMD EPYC).", "r²SCAN relaxation (24 atoms, 36 k-points, 6 steps): 13 s on 16 vCPUs (AMD EPYC).", "r²SCAN single point with band energies, 3 runs (24 atoms, 36 k-points): from 7 s (bands at 28 k-points) to 15 s (bands at 85 k-points) on 16 vCPUs (AMD EPYC), summing to 30 s.", "Together these used 17 vCPU-minutes."]}}